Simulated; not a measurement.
{"material": "amorphous Zn₇₃Ga₁₄In₇Sn₆ oxide", "family": "amorphous oxide semiconductors", "design": {"base": "Zn", "second": "Sn", "second_percent": 6, "third": "Ga", "third_percent": 14, "fourth": "In", "fourth_percent": 7}, "nominal_atomic_percent": {"Ga": 6.47, "In": 3.23, "O": 53.81, "Sn": 2.77, "Zn": 33.72}, "method": "The learned potential PET-MAD-S 1.6 cooled 6 melts of about 102 atoms (starting temperature 2400 to 2700 K) at 52 to 170 K/ps, with its pressure corrected to DFT's, to 45% of their starting temperature, and then to 300 K in a few ps. r²SCAN+rVV10 then relaxed each glass's atoms and volume at 0 K. Springs kept the hot anions from pairing. So fast a quench leaves more disorder than a real glass has, and the composition may really crystallise or unmix. VASP then calculated the cells in r²SCAN+rVV10 at one k-point, without spin. A cell counts as relaxed if no force is over 0.15 eV/Å. A learned potential proposes how the ions follow a strain or a field, and directions in which it slides are pinned. That can leave one cell's modulus a fifth too high. The moduli are Voigt's averages, an upper bound. Neighbours are counted within 1.32 times the cation's usual distance to its three nearest anions, and their means are over the cations. The mean bond length averages each kind of bond's median. The formation energy is from the elements' crystals and molecules, whose runs had their own cutoff and k-meshes, with no correction. The electrons' responses are plain r²SCAN's. ε∞ is from our DFT code, by perturbation theory on a 3×3×3 mesh, with the cells as VASP had relaxed them. The ions' part of κ is VASP's, with Born charges from a finite field at one k-point. The spectrum is VASP's, of independent electrons on a 3×3×3 mesh, with the empty bands raised by HSE06's shift. Tauc's line is fitted where α is 30,000 to 200,000 per cm, and no gap is given where it ends well below the cells' lowest transitions. The index is at 633 nm, from our DFT code's ε∞, with that spectrum's dispersion.", "check_against_measurements": {"summary": "Against measurements on dense films and bulk glasses of oxides and oxynitrides, this method's mean error, and its root-mean-square error in a change, were: density 1% low and 5% (45 cases); Young's modulus 18% low and 21% (29 cases); index 1% high and 3% (34 cases); dielectric constant κ 3% low and 37% (76 cases); Tauc gap 13% low and 23% (31 cases, and 1 with no value). Over amorphous materials of all sorts, they were 1% high and 2% for 50 bond lengths, and 1% high and 13% for 53 coordination numbers. No formation energy or thermal conductivity was compared. Those cases had ε∞ from VASP's finite field at one k-point, so the index and κ with our DFT code's ε∞ haven't been compared with measurements.", "properties": {"density": {"bar": "met", "least_change_taken_as_resolved": "12%"}, "Young's modulus": {"bar": "missed, with an error in a change of 21% (23% among films), against a bar of 11% and 64% for predicting no change", "least_change_taken_as_resolved": "26%"}, "refractive index": {"bar": "missed, with an error in a change of 4.1% among films, against a bar of 3.5% and 19% for predicting no change", "least_change_taken_as_resolved": "7%"}, "dielectric constant κ": {"bar": "missed, with an error in a change of 37% (45% among films), against a bar of 15% and 90% for predicting no change", "least_change_taken_as_resolved": "57%"}, "mean bond length": {"bar": "missed, with an error in a change of 2.7% among films, against a bar of 2% and 22% for predicting no change", "least_change_taken_as_resolved": "4%"}, "mean coordination number": {"bar": "missed, with an error in a change of 13% (15% among films), against a bar of 10% and 69% for predicting no change", "least_change_taken_as_resolved": "17%"}}}, "density_g_per_cm3": {"mean": 5.771, "standard_error": 0.038, "cells": 6}, "youngs_modulus_gpa": {"mean": 103.539, "standard_error": 2.825, "cells": 6}, "refractive_index": {"mean": 2.112, "standard_error": 0.013, "cells": 4}, "static_dielectric_constant": {"mean": 13.168, "standard_error": 0.237, "cells": 4}, "mean_coordination": {"mean": 4.406, "standard_error": 0.033, "cells": 6}, "mean_bond_length_angstrom": {"mean": 1.99, "standard_error": 0.002, "cells": 6}, "formation_energy_ev_per_atom": {"mean": -1.667, "standard_error": 0.004, "cells": 6}, "reuss_lower_bound_on_youngs_modulus_gpa": 97.886, "neighbours": {"Ga": {"O": {"number": 4.325, "median_distance_angstrom": 1.874}}, "In": {"O": {"number": 5.45, "median_distance_angstrom": 2.153}}, "O": {"Ga": {"number": 0.524, "median_distance_angstrom": 1.874}, "In": {"number": 0.33, "median_distance_angstrom": 2.153}, "Sn": {"number": 0.294, "median_distance_angstrom": 2.066}, "Zn": {"number": 2.63, "median_distance_angstrom": 1.985}}, "Sn": {"O": {"number": 5.706, "median_distance_angstrom": 2.066}}, "Zn": {"O": {"number": 4.214, "median_distance_angstrom": 1.985}}}, "notes_on_the_results": {"remarks": ["1 of the 6 melts showed Bragg peaks at first, and ended amorphous only when cooled again, faster.", "HSE06's highest filled and lowest empty levels at Γ, which may be a defect's, lie 2.30, 2.38, 2.67, 2.53 eV apart in the cells. It puts the six levels on each side of the gap 1.26 eV further apart, on average, than r²SCAN does.", "No Tauc gap is given, since the fitted line ends below the cells' lowest transitions.", "The cells' own indices are 2.108, 2.139, 2.077, 2.123, and those cells' mean density is 5.766 g/cm³."]}, "run_times": ["r²SCAN response to a field in our DFT code, 4 runs (99 to 102 atoms): 26 to 36 s each on one H100."]}